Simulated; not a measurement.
{"material": "amorphous Sb₃₄Ge₁₇Se₄₉", "family": "infrared chalcogenide glasses", "design": {"base": "Se", "second": "Sb", "second_percent": 34, "third": "Ge", "third_percent": 17, "fourth": null, "fourth_percent": 0}, "nominal_atomic_percent": {"Ge": 17.0, "Sb": 34.0, "Se": 49.0}, "method": "One cell of this glass, which learned potentials quenched from the melt and DFT then relaxed. One cell's values scatter about the glass's. The melts were cooled under a load, which was chosen to bring six trial glasses near their measured densities. So fast a quench leaves more disorder than a real glass has, and the composition may really crystallise or unmix. VASP then calculated the cells in r²SCAN+rVV10 at one k-point, without spin. A cell counts as relaxed if no force is over 0.15 eV/Å. A learned potential proposes how the ions follow a strain or a field, and directions in which it slides are pinned. That can leave one cell's modulus a fifth too high. The moduli are Voigt's averages, an upper bound. Neighbours are counted within 0.4 Å of the sum of their covalent radii but not across four-membered rings, and their means are over the atoms. The mean bond length averages each kind of bond's median. The formation energy is from the elements' crystals and molecules, whose runs had their own cutoff and k-meshes, with no correction. The electrons' responses are plain r²SCAN's. The spectrum is of independent electrons on a finer mesh, with the empty bands raised by HSE06's shift. Tauc's line is fitted where α is 100,000 to 400,000 per cm. The index is at 1550 nm, from that spectrum alone. The index leaves out the defects' absorption, below the Tauc gap or under 0.25 eV in r²SCAN. A nearly gapless cell's index can be a fifth from the others'.", "check_against_measurements": {"summary": "Against measurements on chalcogenide films and glasses, this method's mean error, and its root-mean-square error in a change, were: density 3% low and 4% (32 cases, and 1 with no value); Young's modulus 14% low and 20% (32 cases); index 7% high and 11% (18 cases); dielectric constant κ 4% high and 24% (8 cases, and 2 with no value); Tauc gap 22% low and 29% (27 cases). Over amorphous materials of all sorts, they were 1% high and 2% for 50 bond lengths, and 1% high and 13% for 53 coordination numbers. Between like materials the Tauc gap did no better than predicting no change. There were too few cases to judge dielectric constant κ. No formation energy or thermal conductivity was compared.", "properties": {"density": {"bar": "met", "least_change_taken_as_resolved": "10%"}, "Young's modulus": {"bar": "missed, with an error in a change of 20%, against a bar of 13% and 44% for predicting no change", "least_change_taken_as_resolved": "22%"}, "refractive index": {"bar": "missed, with an error in a change of 11%, against a bar of 3.5% and 22% for predicting no change", "least_change_taken_as_resolved": "13%"}, "mean bond length": {"bar": "missed, with an error in a change of 2.7% among films, against a bar of 2% and 22% for predicting no change", "least_change_taken_as_resolved": "4%"}, "mean coordination number": {"bar": "missed, with an error in a change of 13% (15% among films), against a bar of 10% and 69% for predicting no change", "least_change_taken_as_resolved": "17%"}}, "failed": {"Tauc gap, between like materials": "an error in a change of 29%, against a bar of 9% and 24% for predicting no change"}}, "atoms_in_the_cell": {"Ge": 17, "Sb": 34, "Se": 49}, "density_g_per_cm3": 5.19, "youngs_modulus_gpa": 21.685, "mean_coordination": 2.7, "mean_bond_length_angstrom": 2.595, "formation_energy_ev_per_atom": -0.125, "bulk_modulus_gpa": 17.708, "shear_modulus_gpa": 8.367, "failures": [], "structure_from_the_learned_potential": {"cubic_cell_side_angstrom": 14.303, "positions_angstrom": {"Ge": [[7.721, 9.298, 1.614], [4.422, 10.579, 14.032], [0.002, 7.602, 2.112], [11.967, 4.896, 4.888], [10.89, 3.691, 10.275], [0.778, 5.92, 3.719], [13.827, 2.646, 3.106], [10.816, 11.224, 6.186], [7.093, 10.157, 10.032], [7.205, 9.913, 7.4], [4.082, 10.003, 2.08], [3.821, 9.863, 8.395], [7.56, 3.284, 12.304], [6.443, 5.777, 0.459], [5.975, 7.82, 4.414], [2.841, 7.074, 4.2], [1.991, 11.091, 2.76]], "Sb": [[2.603, 13.598, 8.935], [2.814, 4.035, 9.76], [7.137, 3.752, 5.946], [10.331, 10.549, 1.254], [8.332, 12.658, 1.124], [1.648, 3.608, 14.258], [0.854, 1.035, 7.436], [0.105, 9.642, 3.94], [0.741, 10.684, 11.312], [13.284, 0.689, 9.616], [12.035, 6.023, 12.872], [10.575, 9.902, 12.756], [2.599, 13.85, 0.017], [13.223, 1.324, 12.448], [11.699, 8.941, 7.332], [9.239, 7.06, 9.958], [4.384, 2.515, 13.835], [9.833, 7.657, 5.489], [7.181, 13.804, 6.416], [10.533, 14.246, 0.131], [12.359, 12.278, 9.308], [4.734, 7.317, 8.452], [3.295, 9.41, 11.917], [1.298, 7.951, 14.043], [8.887, 0.455, 10.16], [5.811, 1.763, 9.179], [9.415, 7.308, 12.864], [7.39, 2.137, 1.942], [9.459, 13.498, 3.751], [4.758, 2.423, 5.035], [2.571, 0.559, 2.743], [8.13, 11.302, 12.43], [10.949, 5.231, 2.376], [1.07, 9.805, 8.554]], "Se": [[4.983, 12.894, 13.947], [5.196, 3.812, 1.727], [6.489, 9.313, 13.719], [13.747, 6.317, 5.632], [11.959, 7.564, 1.758], [7.421, 0.914, 12.343], [3.834, 7.626, 2.058], [11.598, 11.959, 4.059], [8.482, 4.067, 10.189], [10.779, 13.221, 7.492], [10.284, 12.964, 11.357], [1.619, 3.733, 3.503], [4.763, 0.601, 6.974], [5.09, 10.766, 6.54], [7.138, 13.112, 9.048], [5.373, 4.217, 12.108], [2.684, 12.795, 4.258], [13.508, 8.139, 12.526], [2.221, 9.028, 5.37], [0.213, 12.027, 7.498], [10.359, 5.293, 6.566], [4.519, 5.892, 5.296], [8.391, 3.75, 3.682], [10.177, 9.509, 9.358], [0.499, 3.307, 11.925], [1.227, 13.242, 11.131], [6.014, 0.572, 3.653], [12.25, 12.43, 0.586], [11.572, 2.329, 8.488], [1.221, 11.751, 0.6], [7.513, 7.496, 6.683], [6.157, 10.628, 3.025], [1.251, 3.561, 7.762], [12.579, 2.616, 5.112], [12.012, 5.791, 10.198], [2.471, 6.674, 9.474], [4.724, 11.086, 10.327], [14.282, 0.494, 2.307], [8.442, 1.716, 6.909], [8.533, 10.763, 5.539], [10.983, 2.618, 12.366], [12.779, 3.76, 1.273], [3.715, 1.117, 10.539], [5.063, 4.112, 8.359], [6.484, 7.766, 10.497], [7.572, 6.936, 2.522], [2.629, 5.828, 13.399], [10.506, 1.186, 2.482], [8.486, 4.229, 14.286]]}}, "structure_relaxed_by_dft": {"cubic_cell_side_angstrom": 14.355, "positions_angstrom": {"Ge": [[7.741, 9.424, 1.631], [4.344, 10.604, 14.086], [14.344, 7.529, 2.285], [11.932, 4.916, 5.051], [10.973, 3.662, 10.383], [0.842, 5.879, 3.896], [13.897, 2.686, 3.237], [10.995, 11.335, 5.94], [7.025, 10.109, 10.02], [7.558, 10.395, 7.299], [4.038, 9.994, 2.09], [3.958, 9.809, 8.378], [7.611, 3.334, 12.362], [6.434, 5.809, 0.476], [6.054, 7.959, 4.511], [2.934, 7.062, 4.222], [1.973, 11.147, 2.753]], "Sb": [[2.307, 13.326, 8.508], [2.623, 3.812, 9.809], [7.236, 3.686, 6.057], [10.481, 10.666, 1.252], [8.47, 12.727, 1.386], [1.684, 3.584, 14.321], [0.791, 0.887, 7.021], [0.178, 9.639, 4.047], [0.683, 10.602, 11.235], [13.479, 0.782, 9.593], [12.029, 6.023, 12.936], [10.502, 9.969, 12.779], [2.524, 13.892, 14.285], [13.159, 1.103, 12.692], [11.758, 9.075, 7.249], [9.262, 7.115, 9.94], [4.414, 2.548, 13.796], [9.873, 7.866, 5.375], [7.267, 13.719, 6.692], [10.492, 14.322, 0.041], [12.148, 12.535, 9.385], [4.907, 7.271, 8.515], [3.218, 9.306, 12.025], [1.192, 7.938, 14.26], [8.883, 0.567, 10.203], [5.612, 1.792, 9.253], [9.424, 7.339, 12.854], [7.378, 2.155, 1.998], [9.827, 13.705, 3.77], [4.847, 2.353, 5.123], [2.584, 0.588, 2.679], [7.973, 11.247, 12.354], [11.025, 5.283, 2.51], [1.184, 9.513, 8.568]], "Se": [[4.914, 12.916, 13.923], [5.181, 3.8, 1.695], [6.467, 9.404, 13.774], [13.764, 6.324, 5.733], [11.979, 7.706, 2.11], [7.466, 0.947, 12.431], [3.761, 7.603, 2.0], [12.103, 12.356, 4.072], [8.53, 4.117, 10.269], [10.656, 13.275, 7.39], [10.282, 13.036, 11.3], [1.638, 3.67, 3.832], [4.836, 0.48, 6.983], [5.162, 10.963, 6.651], [7.017, 13.265, 9.307], [5.403, 4.276, 12.122], [2.724, 12.889, 4.19], [13.477, 8.189, 12.708], [2.411, 9.064, 5.35], [0.468, 11.764, 7.368], [10.336, 5.447, 6.683], [4.66, 5.937, 5.304], [8.362, 3.813, 3.737], [10.216, 9.546, 9.327], [0.526, 2.984, 12.089], [1.229, 13.134, 10.986], [6.081, 0.546, 3.659], [12.281, 12.509, 0.375], [11.497, 2.259, 8.591], [1.151, 11.823, 0.615], [7.618, 7.817, 6.718], [6.115, 10.706, 2.984], [0.967, 3.369, 7.893], [12.527, 2.605, 5.176], [12.114, 5.762, 10.295], [2.701, 6.844, 9.686], [4.651, 10.955, 10.448], [14.341, 0.562, 2.325], [8.52, 1.649, 7.004], [8.985, 10.679, 4.827], [11.103, 2.723, 12.53], [13.027, 4.034, 1.447], [3.406, 1.256, 10.472], [4.764, 4.017, 8.217], [6.574, 7.712, 10.653], [7.565, 7.037, 2.525], [2.436, 5.857, 13.362], [10.716, 1.32, 2.295], [8.491, 4.29, 0.008]]}}, "run_times": ["melt and quench on a learned NEP in LAMMPS, and an anneal on PET-MAD-S 1.6, 6 runs (100 atoms): 995 to 1,332 s each on 4 vCPUs (AMD EPYC).", "r²SCAN+rVV10 relaxation in VASP, 6 runs (100 atoms): 365 to 1,662 s each on 16 vCPUs (AMD EPYC, Intel Xeon).", "r²SCAN response to a field in VASP, 3 runs (100 atoms): 1,494 to 2,938 s each on 16 vCPUs (AMD EPYC, Intel Xeon).", "r²SCAN+rVV10 force constants in VASP, 3 runs (100 atoms): 497 to 798 s each on 16 vCPUs (AMD EPYC, Intel Xeon).", "r²SCAN+rVV10 elastic constants in VASP, 6 runs (100 atoms): 607 to 1,235 s each on 16 vCPUs (AMD EPYC, Intel Xeon).", "HSE06 levels in VASP, 4 runs (100 atoms): 159 to 224 s each on 16 vCPUs (AMD EPYC, Intel Xeon).", "r²SCAN optical spectrum in VASP, 4 runs (100 atoms): 374 to 752 s each on 16 vCPUs (AMD EPYC, Intel Xeon).", "r²SCAN response to a field in VASP, with no result: 6,888 s on 16 vCPUs (Intel Xeon)."]}